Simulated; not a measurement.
{"formula": "Bi2P4O13", "space_group": "C2/c", "property": "Seebeck coefficient against doping and temperature", "of": {"carriers": "holes"}, "method": {"name": "Boltzmann equation at a constant relaxation time, on r²SCAN's bands with spin–orbit coupling", "program": "The DFT code and BoltzTraP2 26.3.1", "known_error": "In our only tests with gaps over 1 eV in r²SCAN, on three oxides and TiCoSb, whose gaps reach 2.2 eV, it fell short of all 14 measured coefficients, typically by a third. Our checks add no k-points between the lines that a note describes, so a value can occasionally be off by several times what they show, above all where many bands cross near an edge, as in a supercell."}, "notes": ["Each mass is that of one parabolic band with as many holes and the same conductivity or Seebeck coefficient.", "The values without an axis are for grains of all orientations side by side. In so low a symmetry the axes are the conductivity's principal ones, which are found anew at each doping and temperature.", "While one sign of carrier conducts, the coefficient depends on how the relaxation time changes with energy, and not on its length. The second set of values has scattering in proportion to the density of states, which in doped crystals missed measurements by more, nearly always falling short, and sometimes had the wrong sign.", "Doping only moves the Fermi level in the static crystal's bands, which is crude at 10²¹ per cm³. Phonon drag and polarons are left out, and whether the crystal can be so doped or so heated isn't calculated.", "The remaining notes are on the crystal's structure and ground state.", "With spin–orbit coupling a gap in r²SCAN is usually too narrow, so it needn't be nearer the real one than the gap without."], "caution": "Some of these results are doubtful; see the notes after them.", "values": {"net_doping_per_cm3": [1e+18, 1e+19, 1e+20, 1e+21], "seebeck_coefficient_microvolt_per_K": {"300 K": [683, 485, 290, 118], "600 K": [758, 559, 361, 166], "900 K": [792, 593, 395, 197]}, "seebeck_coefficient_with_scattering_by_density_of_states_microvolt_per_K": {"300 K": [620, 422, 228, 67], "600 K": [711, 513, 316, 130], "900 K": [758, 559, 362, 168]}, "seebeck_coefficient_by_axis_microvolt_per_K": {"best conducting": {"300 K": [672, 474, 278, 100], "600 K": [746, 547, 350, 156], "900 K": [782, 583, 385, 188]}, "second": {"300 K": [690, 492, 297, 128], "600 K": [763, 565, 367, 170], "900 K": [795, 597, 398, 200]}, "third": {"300 K": [709, 511, 317, 147], "600 K": [779, 580, 382, 184], "900 K": [810, 612, 413, 214]}}, "conductivity_over_relaxation_time_1e18_per_ohm_m_s": {"300 K": [0.007, 0.07, 0.69, 5.9], "600 K": [0.0051, 0.051, 0.5, 4.4], "900 K": [0.0038, 0.038, 0.38, 3.4]}, "conductivity_over_relaxation_time_by_axis_1e18_per_ohm_m_s": {"best conducting": {"300 K": [0.011, 0.11, 1.0, 8.0], "600 K": [0.0069, 0.069, 0.68, 5.8], "900 K": [0.0049, 0.049, 0.49, 4.3]}, "second": {"300 K": [0.0079, 0.078, 0.77, 6.9], "600 K": [0.006, 0.06, 0.59, 5.4], "900 K": [0.0046, 0.046, 0.46, 4.2]}, "third": {"300 K": [0.0026, 0.026, 0.26, 2.6], "600 K": [0.0023, 0.023, 0.23, 2.2], "900 K": [0.0019, 0.019, 0.19, 1.8]}}, "fermi_level_below_the_valence_band_top_eV": {"300 K": [-0.14, -0.08, -0.02, 0.06], "600 K": [-0.35, -0.23, -0.11, 0.03], "900 K": [-0.57, -0.39, -0.21, -0.02]}, "conductivity_mass_in_electron_masses": {"300 K": [4.0, 4.0, 4.1, 4.8], "600 K": [5.6, 5.6, 5.6, 6.3], "900 K": [7.4, 7.4, 7.5, 8.2]}, "seebeck_mass_in_electron_masses": {"300 K": [4.3, 4.3, 4.4, 4.4], "600 K": [3.9, 3.9, 3.8, 3.6], "900 K": [3.4, 3.4, 3.3, 3.1]}, "highest_power_factor_over_relaxation_time_1e10_W_per_m_K2_s": {"300 K": 8.7, "600 K": 12, "900 K": 13}, "doping_at_that_power_factor_per_cm3": {"300 K": 6e+20, "600 K": 8e+20, "900 K": 1e+21}, "seebeck_coefficient_at_that_power_factor_microvolt_per_K": {"300 K": 157, "600 K": 186, "900 K": 197}, "gap_of_these_bands_eV": 4.37}, "structure": {"cell": {"a": 12.035, "b": 6.906, "c": 13.291, "beta": 106.4}, "sites": [["Bi", "8f", 0.1963, -0.0003, 0.0597], ["P", "8f", 0.0105, 0.3569, 0.3632], ["P", "8f", 0.2303, 0.4942, 0.1592], ["O", "4e", 0, 0.267, 0.25], ["O", "8f", 0.0018, 0.1941, 0.4343], ["O", "8f", 0.0966, 0.4994, 0.1569], ["O", "8f", 0.112, 0.4926, 0.3935], ["O", "8f", 0.1999, 0.0061, 0.7272], ["O", "8f", 0.2476, 0.1802, 0.9025], ["O", "8f", 0.249, 0.3276, 0.5988]], "relaxed_in": "r²SCAN", "starting_structure": "a measured one from the Crystallography Open Database"}, "ground_state": {"method": "r²SCAN", "program": "dft", "energy_above_hull_meV_per_atom": 0, "magnetic_order": "none"}, "notes_on_the_results": {"notes": ["The bands have a gap of 4.37 eV, against a gap of 5.37 eV without spin–orbit coupling.", "The sums count the calculated bands' states within 1.2 eV of the band edges, with BoltzTraP2's limit on the Fermi function's argument (fd._FD_XMAX) set to 60. For the second set, our script finds the mean squared velocity at each energy in bins of 0.005 meV, on up to eight randomly shifted k-meshes.", "BoltzTraP2 interpolated the bands from 1,062 k-points that symmetry leaves distinct, and misses further points near the edges by about 1 meV. The crystal's lattice planes lie up to 12.8 Å apart, so each k-point near a band edge was put on a line of 16 across the zone, at right angles to those planes. As a check, the sums were repeated with lines of half as many, and with a Fourier series that is smoother from one line to the next, each time with other random shifts. That changes the given tables of Seebeck coefficients and conductivities by 3% or less, with a coefficient's size taken as at least 86 μV/K and at most 500.", "The highest power factor is sought among the dopings of 10¹⁷ to 10²¹ per cm³ that give the coefficient the carriers' own sign, and leave the Fermi level within 0.5 eV of the gap. At 900 K it is still rising at one of those limits.", "The remaining notes are on the crystal's structure and ground state.", "Without spin–orbit coupling, a wide gap in r²SCAN of an oxide of Bi is typically within about 10% of the measured edge of absorption."]}, "run_times": {"this_property": ["r²SCAN+SOC single point with band energies, 2 runs (38 atoms, 24 k-points): 26 s (bands at 23 k-points) and 81 s (bands at 119 k-points) on 16 vCPUs (AMD EPYC).", "r²SCAN+SOC single point with band energies, 7 runs (38 atoms, 24 k-points, bands at 138 k-points): 2.1 to 7.5 min each on 16 vCPUs (Intel Xeon), summing to 39 min.", "BoltzTraP2, band interpolation and Boltzmann transport, 3 runs (38 atoms, 23 bands): from 20 s (534 irreducible k-points) to 34 s (1,062 irreducible k-points) on 4 vCPUs (AMD EPYC), summing to 80 s.", "Together these used 11 vCPU-hours."]}}